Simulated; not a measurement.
{"material": "amorphous SiO₂/largely crystalline HfO₂ with an oxide layer of 50% Pb and 50% Sr", "family": "dipole layers between amorphous silica and largely crystalline hafnia", "design": {"dopant": "Sr", "codopant": "Pb", "share": 50}, "added_cations_1e14_per_cm2": {"Pb": 3.63, "Sr": 3.63}, "method": "Learned potentials made this structure. NEP89 quenched the two films, and PET-MAD relaxed them, and then, with every mass set to 25 u, melted the middle of the stack at 5000 K, held it at 3200 K for 4.5 ps, cooled it to 1400 K in 9 ps and then to 100 K, and relaxed it. r²SCAN at 500 eV (PAW, Γ point, dipole correction) then relaxed it for up to 12 steps, towards 0.12 eV/Å. Atoms tagged 0 stayed where the potentials put them, and those tagged 2 moved as one body. The undoped stacks' and crystalline oxides' values were calculated beforehand in the DFT code, with the same PAW files. A threshold shift is the vacuum step of a blank, which is the same stack with a layer of HfO₂, less this stack's.", "check_against_measurements": "This method missed its check: for six elements, differences between mean shifts were 0.32 V off, where 0.25 was allowed and predicting no change gives 0.44. That supports a large change's direction, and not its size. The other quantities are unchecked. No measured shift was compared for Pb. Measured with Sr alone, in other stacks: the most negative of five caps of unknown dose (Kirsch et al., Applied Physics Letters, 2008), whose shifts were 0.25 to 0.6 V in size (Sivasubramani et al., VLSI Symposium 2007).", "limits": "There is no silicon channel, gate metal or fixed charge, and the layer was put at the interface by hand. The potentials have no explicit long-range electrostatics. PET-MAD's energies favour large dipoles more than r²SCAN's do, so it probably exaggerates differences between layers. The slab's free faces can set its gap. The melt's height is fixed by an assumed volume for each oxide, which the added thickness mostly repeats.", "note": "This is one small glass. Its step scatters from glass to glass by 0.6 to 1.2 V, depending on the layer, so only the mean of many is a prediction. A state's shares are as the DFT code divides it among the atoms, and another division would give other shares.", "zero_of_the_shifts": "The blank only adds HfO₂ to HfO₂, which should shift nothing, yet its vacuum step lies 0.26 ± 0.05 V from that of the stack with no layer, for an unknown cause. So the zero of these shifts is unsure by about that much, and those from the blank were mostly more negative than the measured ones.", "threshold_shift_of_all_cells_V": {"mean": -1.064, "standard_error": 0.081, "cells": 126, "mean_from_the_stack_with_no_layer": -0.791}, "r2SCAN": {"vacuum_step_hafnia_less_silica_eV": -1.778, "slab_gap_eV": 3.53, "highest_filled_state_shares": {"O": 0.87, "Si": 0.02, "Hf": 0.01, "Sr": 0.01, "Pb": 0.08}, "lowest_empty_state_shares": {"O": 0.4, "Si": 0.0, "Hf": 0.56, "Sr": 0.01, "Pb": 0.04}, "threshold_shift_V": 0.076, "largest_force_left_eV_per_angstrom": 0.1, "dopants": {"Pb": {"effective_coordination_number": 3.42, "oxygen_bond_angstrom": 2.353, "share_of_its_oxygens_on_Si": 0.58, "share_of_its_oxygens_on_Hf": 0.42}, "Sr": {"effective_coordination_number": 4.94, "oxygen_bond_angstrom": 2.523, "share_of_its_oxygens_on_Si": 0.75, "share_of_its_oxygens_on_Hf": 0.3}}, "Si_O_Si_bridges": 41, "oxygens_on_one_Si": 14, "O_O_bonds": 0}, "structure_from_the_learned_potentials": {"cell_angstrom": [10.5, 10.5, 29.0], "elements": "O O O O O Si Si Si Si O Si Si O O O O O O O O Si Si O O Si Si O O O O Si O O Si Si O O Si O O Si Si Si Si O Si O O O O O O Si Si O O O Si O O O O O Si O O O O O Si O O Hf O Hf Hf Hf Hf O O O O O O O O O O O Hf O O O O O O O O O O O O O O Hf Hf Hf O O O O O Hf Hf Hf O O O O O Hf Hf Hf Hf Hf Hf O Hf O Hf Hf O O O O O Hf Hf O O Hf O O O O O O O O O O Sr Sr Pb O Pb Sr Sr Pb Pb", "tags": "0110100111100100111001010110001111000011111110111000011100000000001110012211112111212112212221211212122112122121212112121221222211221111212221121111111111111111", "positions_angstrom": [[1.5, 6.109, 8.489], [8.561, 1.798, 11.905], [8.356, 9.668, 11.824], [9.453, 1.032, 5.162], [9.289, 7.163, 12.158], [4.208, 8.184, 6.168], [9.647, 2.476, 5.957], [10.031, 5.852, 12.907], [9.2, 8.65, 12.801], [5.459, 7.528, 11.573], [8.799, 4.444, 8.836], [3.072, 6.487, 8.356], [7.533, 4.379, 7.859], [5.764, 6.762, 14.781], [8.498, 3.562, 5.544], [2.8, 2.696, 7.482], [2.24, 1.46, 9.795], [0.356, 2.786, 10.965], [9.522, 5.908, 14.446], [9.347, 2.106, 7.52], [7.524, 4.675, 6.272], [9.362, 3.145, 11.376], [7.769, 8.031, 7.601], [2.774, 3.966, 10.562], [6.704, 9.218, 7.631], [10.451, 6.01, 8.313], [9.336, 4.409, 12.373], [3.265, 4.152, 5.397], [8.193, 6.123, 5.888], [9.105, 8.671, 5.361], [1.972, 2.664, 10.904], [4.942, 0.386, 16.418], [9.127, 0.521, 9.676], [3.673, 1.307, 12.865], [9.963, 10.041, 5.674], [0.976, 9.902, 5.154], [5.645, 8.907, 6.446], [2.952, 1.328, 8.346], [4.215, 9.573, 10.585], [2.344, 2.142, 12.451], [4.204, 6.726, 15.214], [4.925, 8.118, 10.2], [8.125, 0.52, 10.956], [5.554, 1.55, 15.376], [10.106, 4.486, 7.815], [2.338, 2.895, 5.925], [6.602, 0.513, 10.382], [3.761, 6.953, 9.784], [9.293, 5.905, 9.482], [3.351, 7.867, 7.521], [0.69, 3.065, 5.793], [9.98, 10.101, 7.296], [4.397, 5.188, 6.035], [4.968, 0.477, 10.211], [5.897, 8.705, 9.004], [3.491, 5.363, 14.662], [5.934, 4.643, 5.832], [2.359, 10.478, 5.77], [3.961, 5.355, 7.604], [3.424, 9.337, 5.348], [2.252, 0.192, 7.402], [2.692, 1.472, 5.175], [4.458, 0.77, 8.61], [8.807, 7.499, 6.494], [10.143, 7.243, 7.357], [4.354, 6.725, 5.42], [0.201, 9.142, 13.269], [8.506, 3.435, 10.026], [4.593, 1.424, 11.504], [9.003, 0.622, 8.078], [7.481, 0.161, 7.648], [5.703, 2.951, 16.238], [3.896, 4.993, 23.417], [5.046, 3.242, 23.842], [7.975, 8.547, 19.679], [5.805, 3.22, 18.268], [0.068, 6.817, 18.554], [0.131, 10.232, 18.2], [10.296, 3.252, 23.846], [1.44, 10.218, 20.208], [7.027, 1.46, 18.218], [1.904, 3.166, 20.061], [2.604, 3.249, 23.792], [6.849, 0.953, 14.668], [5.366, 4.993, 22.028], [9.298, 3.503, 19.667], [9.275, 5.434, 17.829], [5.365, 8.495, 22.025], [10.292, 10.25, 23.84], [5.612, 10.461, 18.392], [7.851, 10.249, 23.791], [7.893, 8.499, 21.834], [5.367, 1.496, 22.023], [3.939, 9.89, 19.335], [2.601, 10.246, 23.788], [9.192, 10.23, 19.803], [4.52, 1.805, 18.91], [2.645, 1.501, 21.833], [9.874, 1.603, 18.288], [2.643, 8.5, 21.828], [0.868, 3.092, 16.049], [5.043, 10.245, 23.838], [5.041, 6.743, 23.84], [1.11, 6.013, 12.666], [5.366, 6.629, 18.451], [1.231, 10.251, 22.315], [2.705, 1.318, 19.611], [7.894, 4.997, 21.836], [10.292, 6.748, 23.842], [6.356, 8.501, 18.231], [7.849, 6.752, 23.791], [6.676, 6.737, 20.157], [6.485, 3.245, 22.316], [8.371, 1.622, 19.722], [1.235, 3.252, 22.317], [3.861, 6.888, 19.718], [9.217, 6.804, 20.046], [7.896, 1.501, 21.835], [6.681, 10.231, 20.177], [7.853, 3.249, 23.793], [2.619, 5.036, 19.665], [3.894, 8.494, 23.414], [9.144, 8.498, 23.419], [8.098, 5.106, 19.666], [6.481, 6.745, 22.316], [9.147, 4.998, 23.42], [2.6, 6.75, 23.784], [3.899, 1.495, 23.416], [1.38, 6.731, 20.198], [10.163, 3.508, 17.523], [6.482, 10.246, 22.316], [0.116, 8.5, 22.029], [6.781, 3.324, 20.111], [6.723, 5.122, 18.033], [1.923, 0.807, 17.91], [4.309, 4.574, 18.714], [9.148, 1.5, 23.42], [2.62, 8.487, 19.754], [0.117, 1.504, 22.029], [2.645, 4.995, 21.831], [1.23, 6.749, 22.313], [1.433, 8.418, 18.128], [4.193, 6.809, 16.863], [0.115, 4.999, 22.027], [3.386, 8.019, 14.605], [10.471, 10.253, 16.22], [3.345, 10.319, 13.362], [9.32, 8.422, 18.065], [8.634, 3.155, 16.368], [4.379, 1.965, 14.226], [8.373, 8.656, 14.211], [3.468, 5.471, 12.116], [2.569, 10.148, 15.766], [10.082, 7.982, 15.494], [1.346, 5.143, 18.119], [2.917, 3.814, 16.17], [5.949, 8.871, 13.579], [7.516, 5.11, 15.509], [2.185, 8.448, 12.504], [9.18, 1.445, 14.955]]}, "structure_after_r2SCAN": {"cell_angstrom": [10.5, 10.5, 29.0], "elements": "O O O O O Si Si Si Si O Si Si O O O O O O O O Si Si O O Si Si O O O O Si O O Si Si O O Si O O Si Si Si Si O Si O O O O O O Si Si O O O Si O O O O O Si O O O O O Si O O Hf O Hf Hf Hf Hf O O O O O O O O O O O Hf O O O O O O O O O O O O O O Hf Hf Hf O O O O O Hf Hf Hf O O O O O Hf Hf Hf Hf Hf Hf O Hf O Hf Hf O O O O O Hf Hf O O Hf O O O O O O O O O O Sr Sr Pb O Pb Sr Sr Pb Pb", "tags": "0110100111100100111001010110001111000011111110111000011100000000001110012211112111212112212221211212122112122121212112121221222211221111212221121111111111111111", "positions_angstrom": [[1.5, 6.109, 8.489], [8.52, 1.719, 11.862], [8.258, 9.574, 11.762], [9.453, 1.032, 5.162], [9.095, 7.014, 12.045], [4.208, 8.184, 6.168], [9.647, 2.476, 5.957], [9.933, 5.745, 12.758], [9.079, 8.493, 12.688], [5.513, 7.539, 11.573], [8.801, 4.441, 8.828], [3.072, 6.487, 8.356], [7.533, 4.379, 7.859], [5.576, 6.885, 14.91], [8.498, 3.562, 5.544], [2.8, 2.696, 7.482], [2.222, 1.53, 9.779], [0.287, 2.773, 10.914], [9.584, 5.865, 14.338], [9.347, 2.106, 7.52], [7.524, 4.675, 6.272], [9.282, 3.08, 11.329], [7.769, 8.031, 7.601], [2.527, 4.195, 10.085], [6.704, 9.218, 7.631], [10.455, 6.004, 8.312], [9.161, 4.296, 12.37], [3.265, 4.152, 5.397], [8.193, 6.123, 5.888], [9.105, 8.671, 5.361], [1.879, 2.9, 10.654], [4.762, 0.355, 16.166], [9.124, 0.467, 9.67], [3.412, 1.476, 12.61], [9.963, 10.041, 5.674], [0.976, 9.902, 5.154], [5.645, 8.907, 6.446], [2.952, 1.328, 8.346], [4.215, 9.543, 10.586], [2.504, 2.759, 12.219], [3.966, 7.029, 15.093], [4.958, 8.097, 10.202], [8.09, 0.444, 10.92], [5.366, 1.509, 15.136], [10.109, 4.48, 7.808], [2.338, 2.895, 5.925], [6.575, 0.508, 10.361], [3.789, 6.95, 9.775], [9.293, 5.89, 9.481], [3.351, 7.867, 7.521], [0.69, 3.065, 5.793], [9.98, 10.101, 7.296], [4.397, 5.188, 6.035], [4.956, 0.447, 10.178], [5.902, 8.717, 9.005], [3.166, 5.762, 14.446], [5.934, 4.643, 5.832], [2.359, 10.478, 5.77], [3.961, 5.355, 7.604], [3.424, 9.337, 5.348], [2.252, 0.192, 7.402], [2.692, 1.472, 5.175], [4.458, 0.77, 8.61], [8.807, 7.499, 6.494], [10.143, 7.243, 7.357], [4.354, 6.725, 5.42], [0.098, 8.961, 13.1], [8.458, 3.391, 9.971], [4.518, 1.412, 11.419], [9.003, 0.622, 8.078], [7.481, 0.161, 7.648], [5.469, 2.941, 15.923], [3.664, 4.99, 23.086], [4.814, 3.238, 23.51], [7.753, 8.54, 19.349], [5.573, 3.234, 17.934], [-0.164, 6.819, 18.245], [-0.084, 10.225, 17.93], [10.064, 3.248, 23.514], [1.216, 10.208, 19.889], [6.791, 1.464, 17.892], [1.684, 3.179, 19.735], [2.372, 3.246, 23.461], [6.641, 0.909, 14.396], [5.135, 4.99, 21.696], [9.06, 3.496, 19.354], [9.048, 5.424, 17.532], [5.134, 8.491, 21.694], [10.061, 10.247, 23.509], [5.378, 10.461, 18.111], [7.619, 10.246, 23.46], [7.661, 8.495, 21.502], [5.135, 1.493, 21.691], [3.712, 9.919, 19.07], [2.37, 10.243, 23.457], [8.963, 10.225, 19.499], [4.292, 1.832, 18.594], [2.414, 1.498, 21.502], [9.619, 1.588, 17.966], [2.412, 8.497, 21.497], [0.684, 2.992, 15.79], [4.812, 10.242, 23.507], [4.809, 6.74, 23.509], [0.958, 5.842, 12.338], [5.13, 6.66, 18.103], [1.0, 10.248, 21.984], [2.497, 1.319, 19.309], [7.663, 4.994, 21.505], [10.06, 6.744, 23.51], [6.14, 8.517, 17.927], [7.618, 6.748, 23.46], [6.442, 6.737, 19.82], [6.253, 3.242, 21.984], [8.124, 1.61, 19.394], [1.003, 3.248, 21.986], [3.67, 6.864, 19.448], [8.991, 6.797, 19.741], [7.664, 1.497, 21.503], [6.471, 10.252, 19.863], [7.622, 3.246, 23.461], [2.406, 5.04, 19.333], [3.662, 8.491, 23.083], [8.912, 8.495, 23.088], [7.863, 5.105, 19.34], [6.249, 6.742, 21.985], [8.916, 4.994, 23.089], [2.368, 6.747, 23.453], [3.668, 1.492, 23.085], [1.162, 6.715, 19.868], [9.953, 3.493, 17.229], [6.251, 10.243, 21.984], [-0.116, 8.497, 21.698], [6.54, 3.334, 19.78], [6.48, 5.139, 17.707], [1.687, 0.845, 17.63], [4.045, 4.598, 18.284], [8.916, 1.497, 23.089], [2.426, 8.47, 19.429], [-0.114, 1.501, 21.698], [2.413, 4.992, 21.5], [0.998, 6.746, 21.981], [1.184, 8.427, 17.87], [3.75, 7.119, 16.728], [-0.116, 4.996, 21.696], [3.403, 8.412, 14.366], [10.297, 10.239, 15.943], [2.516, 10.686, 12.886], [9.09, 8.408, 17.756], [8.421, 3.192, 16.071], [4.109, 1.793, 14.066], [8.313, 8.488, 14.13], [3.254, 5.421, 11.932], [2.297, 10.554, 15.385], [10.225, 7.95, 15.25], [1.14, 5.143, 17.769], [2.635, 4.05, 15.836], [5.983, 8.908, 13.584], [7.45, 5.273, 15.276], [2.172, 8.573, 12.275], [8.997, 1.442, 14.728]]}, "run_times": ["melt and quench of 2 cells with the learned potential PET-MAD, 64 runs (160 atoms): 3,573 to 6,079 s each on 4 vCPUs (AMD EPYC, Intel Xeon).", "r²SCAN relaxation, 128 runs (160 atoms): 104 to 586 s each on 16 vCPUs (AMD EPYC, Intel Xeon).", "HSE06 single point, 4 runs (160 atoms): 405 to 635 s each on 16 vCPUs (AMD EPYC)."]}